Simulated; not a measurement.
{"material": "amorphous SiO₂/largely crystalline HfO₂ with an oxide layer of 75% Tc and 25% Te", "family": "dipole layers between amorphous silica and largely crystalline hafnia", "design": {"dopant": "Te", "codopant": "Tc", "share": 75}, "added_cations_1e14_per_cm2": {"Tc": 5.44, "Te": 1.81}, "method": "Learned potentials made this structure. NEP89 quenched the two films, and PET-MAD relaxed them, and then, with every mass set to 25 u, melted the middle of the stack at 5000 K, held it at 3200 K for 4.5 ps, cooled it to 1400 K in 9 ps and then to 100 K, and relaxed it. r²SCAN at 500 eV (PAW, Γ point, dipole correction) then relaxed it for up to 12 steps, towards 0.12 eV/Å. Atoms tagged 0 stayed where the potentials put them, and those tagged 2 moved as one body. The undoped stacks' and crystalline oxides' values were calculated beforehand in the DFT code, with the same PAW files. A threshold shift is the vacuum step of a blank, which is the same stack with a layer of HfO₂, less this stack's. In trials with Tc alone, no chain of bonds joined the silica to the hafnia in 8 of 11 cells. The shift of such a cell is that of two separate faces with the oxide between them, and not of a bonded gate stack.", "check_against_measurements": "This method missed its check: for six elements, differences between mean shifts were 0.32 V off, where 0.25 was allowed and predicting no change gives 0.44. That supports a large change's direction, and not its size. The other quantities are unchecked. No measured shift was compared for Tc. No measured shift was compared for Te.", "limits": "There is no silicon channel, gate metal or fixed charge, and the layer was put at the interface by hand. The potentials have no explicit long-range electrostatics. PET-MAD's energies favour large dipoles more than r²SCAN's do, so it probably exaggerates differences between layers. The slab's free faces can set its gap. The melt's height is fixed by an assumed volume for each oxide, which the added thickness mostly repeats.", "note": "This is one small glass. Its step scatters from glass to glass by 0.6 to 1.2 V, depending on the layer, so only the mean of many is a prediction. A state's shares are as the DFT code divides it among the atoms, and another division would give other shares.", "zero_of_the_shifts": "The blank only adds HfO₂ to HfO₂, which should shift nothing, yet its vacuum step lies 0.26 ± 0.05 V from that of the stack with no layer, for an unknown cause. So the zero of these shifts is unsure by about that much, and those from the blank were mostly more negative than the measured ones.", "r2SCAN": {"vacuum_step_hafnia_less_silica_eV": -1.709, "slab_gap_eV": 1.151, "highest_filled_state_shares": {"O": 0.95, "Si": 0.0, "Hf": 0.05, "Tc": 0.0, "Te": 0.0}, "lowest_empty_state_shares": {"O": 0.46, "Si": 0.0, "Hf": 0.03, "Tc": 0.5, "Te": 0.0}, "threshold_shift_V": 0.116, "largest_force_left_eV_per_angstrom": 0.11, "dopants": {"Tc": {"effective_coordination_number": 4.01, "oxygen_bond_angstrom": 1.729, "share_of_its_oxygens_on_Si": 0.0, "share_of_its_oxygens_on_Hf": 0.6}, "Te": {"effective_coordination_number": 3.18, "oxygen_bond_angstrom": 1.908, "share_of_its_oxygens_on_Si": 0.17, "share_of_its_oxygens_on_Hf": 0.67}}, "Si_O_Si_bridges": 47, "oxygens_on_one_Si": 2, "O_O_bonds": 0}, "structure_from_the_learned_potentials": {"cell_angstrom": [10.5, 10.5, 32.0], "elements": "O O O Si O O Si O O Si Si Si O O Si Si O Si O Si O Si Si Si O O Si O Si O O O Si Si O O Si O O Si O O Si O O O O O O O O O O Si O Si Si O O Si O O O O O O O O Si O O O O O O O Hf Hf Hf Hf Hf Hf O Hf O Hf O O O O Hf O Hf O O O Hf O O Hf O O O O O O Hf Hf O O O O Hf Hf O O O O O O O O O O Hf O O O O O Hf Hf Hf Hf O Hf O Hf O O O O O Hf O O O O O Tc Tc Tc O O O O Tc O O O O O O O O O O O O Te O O Tc O Tc O Te", "tags": "100100001000001110111101111100100010100001000010111100110001100001110101211222212111111212221122221122111111212121212111212221212211222212121221111111111111111111111111111111111", "positions_angstrom": [[1.406, 9.774, 12.989], [1.394, 6.51, 7.589], [8.62, 4.161, 5.332], [0.675, 6.304, 11.068], [8.257, 10.079, 8.871], [5.277, 7.773, 5.803], [3.845, 8.242, 6.371], [9.301, 0.424, 6.77], [4.994, 8.203, 10.379], [4.896, 7.31, 9.082], [1.675, 0.043, 8.957], [8.517, 4.153, 8.46], [9.757, 8.275, 7.503], [2.667, 0.768, 7.92], [7.822, 10.335, 10.403], [7.051, 2.475, 11.259], [5.701, 2.156, 12.128], [6.628, 7.547, 6.657], [4.456, 5.878, 9.779], [2.601, 10.431, 12.066], [4.057, 1.999, 10.043], [8.101, 8.127, 12.346], [4.367, 3.67, 6.374], [5.424, 9.181, 11.569], [9.321, 8.476, 13.378], [10.133, 5.148, 11.549], [8.524, 5.132, 11.345], [0.905, 7.365, 12.253], [2.022, 5.938, 6.206], [6.277, 7.185, 8.224], [6.215, 10.305, 10.696], [3.202, 4.806, 6.24], [3.911, 0.792, 6.91], [8.727, 9.536, 7.421], [6.5, 2.718, 9.718], [3.847, 7.892, 7.975], [0.49, 8.427, 13.415], [3.892, 2.138, 5.952], [4.679, 3.568, 7.964], [0.535, 7.675, 8.31], [0.061, 2.708, 6.5], [7.782, 3.791, 11.892], [7.195, 4.681, 6.002], [7.486, 8.92, 6.589], [1.434, 8.998, 8.553], [0.747, 5.16, 5.49], [0.283, 2.304, 15.183], [3.81, 9.864, 6.129], [0.098, 7.062, 9.749], [8.165, 1.278, 11.094], [6.52, 8.563, 12.647], [3.052, 1.479, 12.41], [7.202, 4.192, 7.54], [10.064, 4.243, 6.151], [7.994, 6.534, 11.986], [3.628, 5.46, 11.134], [5.148, 2.332, 8.892], [7.341, 6.294, 5.941], [0.371, 0.977, 8.756], [4.155, 2.385, 11.622], [2.122, 10.456, 10.511], [2.702, 7.331, 5.617], [9.688, 4.899, 7.603], [8.979, 2.593, 8.576], [5.714, 4.137, 5.524], [2.077, 5.608, 10.725], [3.863, 3.966, 11.677], [8.255, 5.048, 9.754], [9.943, 1.676, 7.625], [4.009, 6.405, 12.409], [5.21, 1.019, 7.906], [4.032, 9.625, 12.272], [9.963, 0.859, 26.668], [0.032, 10.303, 18.92], [5.268, 5.3, 14.824], [1.214, 3.252, 24.652], [2.966, 4.67, 25.134], [1.214, 2.007, 26.24], [8.219, 7.252, 26.243], [3.362, 0.088, 21.312], [6.466, 4.671, 25.133], [6.49, 9.468, 20.626], [2.82, 4.559, 22.906], [9.843, 10.287, 20.973], [10.116, 7.063, 22.729], [10.244, 5.496, 21.227], [2.65, 4.302, 20.083], [8.225, 8.501, 24.661], [3.116, 2.211, 21.684], [1.215, 5.78, 24.853], [9.966, 9.916, 25.146], [1.217, 8.502, 24.66], [6.376, 5.615, 20.573], [10.105, 9.807, 22.933], [9.969, 8.548, 26.623], [2.965, 8.55, 26.616], [8.215, 2.005, 26.238], [2.963, 3.302, 26.609], [2.885, 7.214, 23.081], [8.101, 7.561, 22.645], [9.964, 3.301, 26.614], [4.714, 0.532, 24.85], [6.463, 9.02, 22.705], [4.998, 5.511, 18.806], [10.059, 4.208, 22.804], [1.386, 6.699, 20.811], [1.301, 8.252, 22.578], [4.744, 7.575, 22.632], [4.717, 5.784, 24.845], [4.18, 0.717, 16.583], [6.462, 3.301, 26.604], [7.787, 2.708, 22.106], [2.963, 9.918, 25.143], [6.736, 2.219, 20.468], [2.97, 6.107, 26.662], [5.45, 9.782, 18.683], [8.217, 0.528, 24.854], [10.237, 1.752, 21.255], [4.289, 5.963, 21.18], [8.486, 8.761, 21.075], [2.964, 0.862, 26.665], [10.095, 4.577, 19.51], [1.213, 0.53, 24.855], [4.712, 3.258, 24.65], [6.464, 9.919, 25.142], [2.828, 9.916, 23.057], [6.466, 6.108, 26.661], [2.469, 5.707, 14.911], [8.221, 3.252, 24.652], [8.217, 5.781, 24.85], [1.042, 6.369, 16.229], [2.934, 6.461, 19.534], [4.713, 2.007, 26.234], [4.718, 7.254, 26.24], [9.966, 6.106, 26.666], [9.966, 4.667, 25.138], [2.111, 5.983, 17.856], [1.217, 7.253, 26.245], [6.33, 7.52, 20.257], [6.468, 8.55, 26.614], [8.899, 2.549, 17.276], [4.716, 8.506, 24.658], [6.462, 0.861, 26.663], [8.809, 4.416, 18.029], [6.871, 0.427, 16.553], [7.327, 4.004, 19.576], [4.116, 3.954, 16.782], [2.754, 0.59, 19.26], [1.37, 9.589, 20.948], [3.543, 3.905, 21.514], [9.341, 1.646, 15.742], [5.54, 0.62, 17.557], [8.073, 9.164, 18.357], [1.794, 10.168, 16.892], [4.561, 6.852, 16.668], [8.187, 6.453, 18.465], [1.692, 9.905, 18.525], [8.34, 5.984, 21.245], [8.188, 1.848, 14.531], [8.52, 9.053, 11.086], [10.483, 7.899, 17.49], [9.596, 10.495, 16.037], [4.322, 8.848, 21.076], [7.878, 0.581, 20.316], [2.54, 8.392, 18.804], [8.029, 7.764, 16.005], [5.329, 0.778, 21.062], [5.326, 3.671, 21.324], [0.876, 7.899, 14.88], [4.039, 6.625, 14.349], [6.849, 4.746, 16.946], [5.754, 2.056, 18.544], [8.714, 7.838, 17.53], [6.39, 6.304, 22.747], [5.174, 5.23, 16.974], [9.947, 5.295, 16.589], [9.464, 2.364, 22.886]]}, "structure_after_r2SCAN": {"cell_angstrom": [10.5, 10.5, 32.0], "elements": "O O O Si O O Si O O Si Si Si O O Si Si O Si O Si O Si Si Si O O Si O Si O O O Si Si O O Si O O Si O O Si O O O O O O O O O O Si O Si Si O O Si O O O O O O O O Si O O O O O O O Hf Hf Hf Hf Hf Hf O Hf O Hf O O O O Hf O Hf O O O Hf O O Hf O O O O O O Hf Hf O O O O Hf Hf O O O O O O O O O O Hf O O O O O Hf Hf Hf Hf O Hf O Hf O O O O O Hf O O O O O Tc Tc Tc O O O O Tc O O O O O O O O O O O O Te O O Tc O Tc O Te", "tags": "100100001000001110111101111100100010100001000010111100110001100001110101211222212111111212221122221122111111212121212111212221212211222212121221111111111111111111111111111111111", "positions_angstrom": [[1.376, 9.893, 12.899], [1.394, 6.51, 7.589], [8.62, 4.161, 5.332], [0.675, 6.327, 11.063], [8.257, 10.079, 8.871], [5.277, 7.773, 5.803], [3.845, 8.242, 6.371], [9.301, 0.424, 6.77], [4.999, 8.223, 10.366], [4.896, 7.31, 9.082], [1.675, 0.043, 8.957], [8.517, 4.153, 8.46], [9.757, 8.275, 7.503], [2.667, 0.768, 7.92], [7.819, 10.361, 10.387], [7.062, 2.495, 11.251], [5.719, 2.183, 12.138], [6.628, 7.547, 6.657], [4.446, 5.881, 9.754], [2.622, 10.504, 12.032], [4.064, 2.037, 10.058], [8.087, 8.148, 12.322], [4.367, 3.67, 6.374], [5.424, 9.215, 11.54], [9.338, 8.508, 13.32], [10.124, 5.202, 11.591], [8.522, 5.159, 11.342], [0.95, 7.434, 12.205], [2.022, 5.938, 6.206], [6.277, 7.185, 8.224], [6.21, 10.338, 10.675], [3.202, 4.806, 6.24], [3.911, 0.792, 6.91], [8.727, 9.536, 7.421], [6.505, 2.719, 9.714], [3.847, 7.892, 7.975], [0.497, 8.542, 13.306], [3.892, 2.138, 5.952], [4.679, 3.568, 7.964], [0.535, 7.675, 8.31], [0.061, 2.708, 6.5], [7.778, 3.819, 11.879], [7.195, 4.681, 6.002], [7.486, 8.92, 6.589], [1.434, 8.998, 8.553], [0.747, 5.16, 5.49], [0.728, 2.514, 15.271], [3.81, 9.864, 6.129], [0.088, 7.061, 9.744], [8.17, 1.292, 11.098], [6.507, 8.593, 12.632], [3.074, 1.533, 12.415], [7.202, 4.192, 7.54], [10.064, 4.243, 6.151], [7.969, 6.56, 11.972], [3.62, 5.477, 11.101], [5.148, 2.332, 8.892], [7.341, 6.294, 5.941], [0.371, 0.977, 8.756], [4.18, 2.433, 11.628], [2.169, 10.495, 10.485], [2.702, 7.331, 5.617], [9.688, 4.899, 7.603], [8.979, 2.593, 8.576], [5.714, 4.137, 5.524], [2.06, 5.592, 10.73], [3.902, 4.016, 11.704], [8.275, 5.06, 9.752], [9.943, 1.676, 7.625], [4.011, 6.504, 12.308], [5.21, 1.019, 7.906], [4.034, 9.664, 12.251], [10.173, 1.385, 26.194], [0.202, 10.694, 18.436], [5.321, 5.62, 14.634], [1.424, 3.778, 24.178], [3.176, 5.195, 24.659], [1.424, 2.532, 25.766], [8.43, 7.777, 25.769], [3.546, 0.524, 20.83], [6.676, 5.196, 24.659], [6.696, 9.89, 20.138], [2.972, 5.036, 22.461], [10.029, 10.754, 20.503], [10.33, 7.556, 22.297], [10.474, 6.003, 20.776], [2.857, 4.762, 19.701], [8.435, 9.026, 24.186], [3.361, 2.665, 21.278], [1.425, 6.306, 24.379], [10.176, 10.441, 24.672], [1.427, 9.027, 24.186], [6.59, 6.028, 20.182], [10.31, 10.324, 22.452], [10.18, 9.073, 26.148], [3.175, 9.075, 26.142], [8.425, 2.53, 25.764], [3.173, 3.828, 26.134], [3.104, 7.709, 22.665], [8.312, 8.024, 22.209], [10.174, 3.826, 26.139], [4.924, 1.057, 24.375], [6.658, 9.471, 22.222], [5.189, 5.914, 18.48], [10.263, 4.691, 22.32], [1.647, 7.195, 20.406], [1.526, 8.726, 22.112], [4.969, 8.025, 22.196], [4.927, 6.31, 24.371], [4.359, 1.238, 16.153], [6.673, 3.826, 26.13], [8.002, 3.066, 21.716], [3.173, 10.443, 24.668], [6.921, 2.608, 20.094], [3.18, 6.632, 26.187], [5.571, 10.211, 18.215], [8.427, 1.053, 24.38], [10.431, 2.225, 20.789], [4.492, 6.369, 20.833], [8.698, 9.206, 20.623], [3.175, 1.387, 26.19], [10.269, 5.01, 19.115], [1.423, 1.055, 24.381], [4.922, 3.783, 24.176], [6.675, 10.444, 24.667], [3.018, 10.418, 22.581], [6.677, 6.633, 26.186], [2.521, 5.873, 14.718], [8.431, 3.778, 24.178], [8.428, 6.306, 24.375], [1.092, 6.556, 16.023], [3.22, 6.966, 19.126], [4.924, 2.533, 25.76], [4.928, 7.779, 25.765], [10.176, 6.631, 26.191], [10.177, 5.193, 24.664], [2.178, 6.338, 17.65], [1.427, 7.778, 25.77], [6.468, 7.943, 19.904], [6.678, 9.075, 26.139], [9.102, 2.764, 17.112], [4.926, 9.032, 24.183], [6.673, 1.386, 26.188], [8.935, 4.68, 17.715], [7.038, 0.804, 16.063], [7.509, 4.376, 19.24], [4.195, 4.224, 16.635], [2.936, 1.088, 18.79], [1.577, 10.07, 20.458], [3.752, 4.356, 21.107], [9.676, 1.943, 15.576], [5.733, 1.046, 17.09], [8.084, 9.48, 18.046], [1.977, 10.62, 16.444], [4.56, 7.132, 16.433], [8.137, 6.725, 18.125], [1.889, 10.375, 18.08], [8.559, 6.463, 20.809], [8.698, 2.348, 14.271], [8.499, 9.069, 11.067], [10.437, 8.094, 17.246], [9.751, 10.759, 15.74], [4.457, 9.261, 20.608], [8.083, 1.011, 19.857], [2.714, 8.848, 18.317], [8.02, 8.044, 15.696], [5.521, 1.179, 20.608], [5.542, 4.117, 20.956], [0.967, 8.112, 14.776], [3.992, 6.903, 14.174], [6.928, 4.95, 16.645], [6.023, 2.439, 18.118], [8.687, 8.124, 17.228], [6.619, 6.731, 22.353], [5.272, 5.496, 16.626], [9.983, 5.497, 16.218], [9.715, 2.842, 22.431]]}, "run_times": ["melt and quench of 2 cells with the learned potential PET-MAD, 64 runs (177 atoms): 2,347 to 5,969 s each on 4 vCPUs (AMD EPYC, Intel Xeon).", "r²SCAN relaxation, 125 runs (177 atoms): 145 to 1,381 s each on 16 vCPUs (AMD EPYC, Intel Xeon).", "HSE06 single point, 3 runs (177 atoms): 746 to 1,164 s each on 16 vCPUs (AMD EPYC)."]}